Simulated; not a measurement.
{"formula": "MgNbCoIr", "space_group": "F-43m", "property": "altermagnetism and spin splitting", "method": {"name": "r²SCAN", "program": "dft", "known_error": "Its classing of a given order agreed with a second analysis for all 137 antiferromagnets in our tests, so it is as sure as the calculated order and structure."}, "notes": ["The values leave out spin–orbit coupling.", "The remaining notes are on the crystal's structure and ground state.", "r²SCAN can give a metal moments that are too large, or that the real one lacks, and can choose the wrong order."], "values": {"is_altermagnet": false, "largest_spin_moment_within_a_sphere_μB": 1.58}, "structure": {"cell": {"a": 6.195}, "sites": [["Mg", "4a", 0, 0, 0], ["Nb", "4b", 0.5, 0.5, 0.5], ["Co", "4c", 0.25, 0.25, 0.25], ["Ir", "4d", 0.75, 0.75, 0.75]], "relaxed_in": "r²SCAN", "starting_structure": "a calculated one from the Alexandria database"}, "ground_state": {"method": "r²SCAN", "program": "dft", "energy_above_hull_meV_per_atom": 0, "magnetic_order": "antiferromagnetic"}, "notes_on_the_results": {"notes": ["In the calculated order, spins are opposed in 2/3 of the Co–Co pairs at 4.38 Å and in none at 6.20 Å. The real crystal's pattern can be another.", "It isn't an altermagnet, since a translation takes one spin's atoms to the other's, which makes the two spins' bands the same at every k-point. None of the orders that were searched is one."]}}